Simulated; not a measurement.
{"formula": "CoRu7", "space_group": "P-6m2", "property": "phonon spectrum", "method": {"name": "harmonic phonons by finite displacements in r²SCAN", "program": "The DFT code for the forces and phonopy 4.13 for the interpolation, with our own scripts for the force constants and sums", "known_error": "In our tests on crystals that r²SCAN makes magnetic metals, the highest optical frequency at Γ, without any longitudinal shift, was typically 4% from the measured one and at worst 19% (12 crystals), but it gave a stable ferromagnet (hcp Co) a large imaginary mode in two programs."}, "notes": ["The force constants are from frozen waves at 9 distinct wavevectors, on a superlattice that is at least 10 Å across.", "Its magnetic state has less symmetry than its space group, as has any distortion that comes with it, which can split modes, and where it makes two kinds of one named point, the softer is listed.", "The electrons are smeared by 0.15 eV, which weakens any anomaly that comes from the Fermi surface.", "The sums over the modes are given whether or not the crystal survives to each temperature, and leave out anharmonicity, thermal expansion, the electrons' part and the spins' part.", "The k-points can move a metal's low modes far: in our tests a denser mesh raised one by half in one metal, and made a large imaginary one real in another.", "The spectrum is that of this magnetic state, and weak moments that the real metal lacks could hide an instability.", "An instability that the Fermi surface causes between the calculated wavevectors could be missed, as could a weak one to a uniform strain.", "The Debye temperature is that of a Debye spectrum with the same mean frequency, and can lie far from the usual one, which rests on the sound waves.", "The dispersion's lines are in the reciprocal axes of the conventional cell, and run from Γ up to the wave that doubles the primitive cell. A point with * is interpolated, which is least sure for the lowest branches, and can make a real mode imaginary. The moments make some equivalent directions unlike. Each line is only one of those, and its indices don't say which.", "The remaining notes are on the crystal's structure and ground state.", "r²SCAN puts the magnetic metals Cr, Fe and Co too low in energy beside many of their compounds, so one that has been made can seem unstable, most of all where that element is among its competing phases.", "r²SCAN can give a metal moments that are too large, or that the real one lacks, and can choose the wrong order."], "caution": "The crystal's structure or ground state is in some doubt; see the notes after the results.", "values": {"has_imaginary_modes": false, "highest_frequency_cm-1": 271, "optical_frequencies_at_gamma_cm-1": [123, 133, 134, 172, 172, 179, 181, 182, 188, 189, 193, 200, 201, 206, 207, 213, 217, 219, 228, 239, 257], "frequencies_at_zone_boundary_cm-1": {"M": [107, 113, 119, 127, 160, 172, 173, 178, 186, 192, 193, 205, 206, 207, 209, 212, 217, 224, 232, 235, 238, 238, 245, 260], "A": [127, 127, 134, 135, 146, 148, 153, 156, 159, 164, 170, 182, 182, 183, 189, 190, 208, 222, 238, 240, 250, 250, 267, 267], "L": [139, 143, 151, 163, 163, 166, 170, 170, 171, 182, 186, 190, 216, 224, 226, 227, 231, 232, 247, 250, 256, 260, 262, 264]}, "dispersion_cm-1": {"(ζ, 0, 0)": {"ζ = 0": [0, 0, 0, 123, 133, 134, 172, 172, 179, 181, 182, 188, 189, 193, 200, 201, 206, 207, 213, 217, 219, 228, 239, 257], "ζ = 1/8*": [34, 37, 65, 125, 138, 142, 166, 169, 175, 184, 190, 191, 192, 196, 199, 202, 209, 211, 215, 221, 222, 229, 242, 256], "ζ = 1/4*": [66, 69, 121, 127, 151, 155, 160, 164, 174, 189, 192, 195, 200, 202, 203, 208, 215, 215, 219, 226, 232, 233, 249, 252], "ζ = 3/8*": [94, 94, 124, 140, 160, 161, 165, 173, 182, 192, 193, 195, 204, 207, 210, 214, 217, 223, 226, 228, 237, 241, 246, 257], "ζ = 1/2": [107, 113, 119, 127, 160, 172, 173, 178, 186, 192, 193, 205, 206, 207, 209, 212, 217, 224, 232, 235, 238, 238, 245, 260]}, "(ζ, ζ, 0)": {"ζ = 0": [0, 0, 0, 123, 133, 134, 172, 172, 179, 181, 182, 188, 189, 193, 200, 201, 206, 207, 213, 217, 219, 228, 239, 257], "ζ = 1/6*": [75, 83, 130, 135, 149, 155, 156, 168, 177, 187, 192, 195, 200, 204, 206, 211, 216, 219, 220, 227, 233, 235, 250, 251], "ζ = 1/4*": [107, 116, 137, 144, 145, 157, 168, 178, 189, 189, 190, 196, 203, 212, 215, 218, 223, 226, 227, 229, 236, 241, 241, 259], "ζ = 1/3*": [129, 131, 136, 138, 138, 158, 180, 182, 183, 189, 190, 201, 205, 208, 224, 225, 226, 227, 230, 231, 232, 237, 241, 261], "ζ = 1/2": [107, 113, 119, 127, 160, 172, 173, 178, 186, 192, 193, 205, 206, 207, 209, 212, 217, 224, 232, 235, 238, 238, 245, 260]}, "(0, 0, ζ)": {"ζ = 0": [0, 0, 0, 123, 133, 134, 172, 172, 179, 181, 182, 188, 189, 193, 200, 201, 206, 207, 213, 217, 219, 228, 239, 257], "ζ = 1/8*": [34, 34, 70, 127, 137, 139, 160, 163, 176, 183, 184, 186, 188, 198, 203, 207, 209, 217, 219, 219, 219, 239, 247, 254], "ζ = 1/4": [68, 69, 133, 138, 139, 141, 154, 155, 166, 178, 179, 180, 184, 190, 202, 208, 210, 224, 227, 240, 241, 243, 251, 264], "ζ = 3/8*": [102, 102, 132, 136, 152, 159, 159, 159, 166, 169, 172, 173, 180, 180, 194, 200, 201, 233, 233, 235, 250, 250, 260, 271], "ζ = 1/2": [127, 127, 134, 135, 146, 148, 153, 156, 159, 164, 170, 182, 182, 183, 189, 190, 208, 222, 238, 240, 250, 250, 267, 267]}}, "density_of_states": {"bin_width_cm-1": 20, "percent_of_modes": [0, 0, 0, 1, 1, 2, 8, 10, 12, 16, 17, 15, 14, 4]}, "mean_frequency_cm-1": 195, "mean_frequency_by_element_cm-1": {"Co": 206, "Ru": 193}, "debye_temperature_of_the_mean_frequency_K": 374, "widest_gap_cm-1": 0, "zero_point_energy_meV_per_atom": 36.3, "vibrational_free_energy_meV_per_atom": {"50 K": 36, "100 K": 34, "200 K": 20, "298 K": -4, "600 K": -121, "1000 K": -336}, "vibrational_entropy_J_per_K_mol_atoms": {"50 K": 1.1, "100 K": 6.9, "200 K": 19.3, "298 K": 28.2, "600 K": 44.9, "1000 K": 57.5}, "isochoric_heat_capacity_J_per_K_mol_atoms": {"50 K": 3.8, "100 K": 13.5, "200 K": 21.1, "298 K": 23.1, "600 K": 24.5, "1000 K": 24.8}, "isochoric_specific_heat_at_298_K_J_per_g_K": 0.241, "mean_on_site_force_constant_N_per_m": {"Co": 152, "Ru": 235}, "rms_displacement_along_one_axis_at_298_K_Å": {"Co": 0.06, "Ru": 0.051}, "rms_displacement_along_one_axis_at_0_K_Å": {"Co": 0.038, "Ru": 0.03}, "rms_displacement_by_axis_at_298_K_Å": {"Co": {"c": 0.058, "perpendicular to c": 0.061}, "Ru": {"c": 0.052, "perpendicular to c": 0.05}}}, "structure": {"cell": {"a": 5.368, "c": 4.224}, "sites": [["Co", "1a", 0, 0, 0], ["Ru", "1d", "1/3", "2/3", 0.5], ["Ru", "3j", 0.5001, 0.4999, 0], ["Ru", "3k", 0.838, 0.162, 0.5]], "relaxed_in": "r²SCAN", "starting_structure": "an ordered model of a disordered alloy, made by putting other elements into a structure from the Materials Project or the Crystallography Open Database and relaxing it with the learned potential PET-OMat"}, "ground_state": {"method": "r²SCAN", "program": "dft", "energy_above_hull_meV_per_atom": 77, "magnetic_order": "antiferromagnetic"}, "notes_on_the_results": {"notes": ["The zone's boundary is listed only where a wave doubles the cell. The softest mode there has 100% of its kinetic energy on Ru, and moves the atoms mostly perpendicular to c. Ru moves furthest.", "The spectrum has no gap wider than 6 cm⁻¹.", "The forces are those of its calculated antiferromagnetic order at 0 K.", "The remaining notes are on the crystal's structure and ground state.", "A non-collinear magnetic order, of which none was calculated, is likely to be lower."]}, "run_times": {"this_property": ["r²SCAN single point, 67 runs (spin-polarised): from 54 s (16 atoms, 480 k-points) to 9.8 min (32 atoms, 240 k-points) on 16 vCPUs (AMD EPYC), summing to 4.5 h.", "r²SCAN single point, 26 runs (64 atoms, 120 k-points, spin-polarised): 5.0 to 13 min each on 32 vCPUs (AMD EPYC), summing to 3.5 h.", "phonopy, phonon spectrum and thermal properties from given force constants (8 atoms): 3 s on 4 vCPUs (AMD EPYC).", "phonopy, phonon density of states from given force constants (8 atoms): 2 s on 4 vCPUs (AMD EPYC).", "phonopy, phonon dispersion from given force constants (8 atoms): 2 s on 4 vCPUs (AMD EPYC).", "Together these used 185 vCPU-hours."]}}